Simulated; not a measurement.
{"formula": "Fe2I5Br", "space_group": "P1", "property": "relaxed structure and formation energy", "method": {"name": "r²SCAN+U+rVV10 (U = 2.5 eV on Fe)", "program": "dft", "known_error": "On oxides and halides with a U in our tests, it missed measured formation enthalpies by 0.03 eV per atom and volumes by 2% on average. Its competing phases and elements may have used any of our builds. Put on one zero, their energies agreed within 0.13 meV per atom in nine of ten, but about one magnetic run in fifty ended in another state."}, "notes": ["A learned potential took the relaxation's first steps, and DFT finished it. No distortion of lower symmetry was looked for, except any that an order of spins or orbitals brings, so the crystal may be unstable against one.", "The values with spin–orbit coupling rest on a further run, with no atom moved and the spins started along c. All the others leave it out.", "The hull is built from a list of measured and predicted phases of these elements, in the same method. Most of those were relaxed by a learned potential and then loosely by DFT, which in a few left the potential's cell as it was.", "The energies of the metals with a U, and of O₂, F₂ and Cl₂, each have a shift that is fitted to measured formation enthalpies.", "A label such as Fe1 counts that element's sites, in the structure's order.", "The formation energy is relative to Fe's fitted energy, solid I₂ and solid Br₂.", "Our list of phases has no other structure of this formula, so none was compared.", "Its gap is called direct or indirect in the zone of the magnetic cell, which is twice as large as the crystal's primitive cell and folds its bands.", "In our tests on five chlorides and bromides, the gap in r²SCAN with a U was up to 1.5 eV too narrow.", "With spin–orbit coupling a gap in r²SCAN+U+rVV10 is usually too narrow, so it needn't be nearer the real one than the gap without.", "r²SCAN+U+rVV10 can choose the wrong magnetic order, or give one to a crystal that really has none."], "values": {"formation_energy_eV_per_atom": -0.268, "energy_above_hull_meV_per_atom": 131, "band_gap_eV": 1.08, "gap_is_direct": false, "least_direct_gap_eV": 1.18, "density_g_per_cm3": 4.49, "volume_Å3_per_atom": 38.17, "magnetic_order": "antiferromagnetic", "kind_of_order_is_decided_in_this_method": true, "net_moment_μB_per_formula_unit": 0.0, "formation_energy_with_spin_orbit_eV_per_atom": -0.262, "band_gap_with_spin_orbit_eV": 0.91, "dimensions_of_bonding": 1, "is_polar": true, "nearest_neighbours_Å": {"Fe–Br": 2.3, "Fe–I": 2.49}, "neighbours": {"Fe1": "4 I (2 at 2.49 and 2 at 2.65 Å) [FeI₄ tetrahedron, angles 102 to 114°]", "Fe2": "1 Br at 2.30 Å and 3 I (1 at 2.49 and 2 at 2.65 Å) [FeBrI₃ tetrahedron, angles 101 to 115°]", "I1, I3 and I4": "1 Fe at 2.49 Å", "I2 and I5": "2 Fe at 2.65 Å (101° apart)", "Br": "1 Fe at 2.30 Å"}, "lowest_mixture_of_other_formulas": [{"formula": "FeI2", "space_group": "C2/m", "share_of_atoms": 0.562, "formation_energy_eV_per_atom": -0.431, "structure_is_from": "the Materials Project"}, {"formula": "I2", "share_of_atoms": 0.25}, {"formula": "FeBr2", "space_group": "P-3m1", "share_of_atoms": 0.188, "formation_energy_eV_per_atom": -0.838, "structure_is_from": "the Materials Project"}], "energy_above_that_mixture_meV_per_atom": 131}, "structure": {"cell": {"a": 7.192, "b": 7.214, "c": 7.249, "alpha": 100.56, "beta": 100.34, "gamma": 119.51}, "sites": [["Fe", "1a", 0, 0, 0], ["Fe", "1a", 0.4941, 0.5028, 0.5027], ["I", "1a", 0.0535, 0.7186, 0.1126], ["I", "1a", 0.3879, 0.3923, 0.1117], ["I", "1a", 0.5507, 0.2223, 0.6132], ["I", "1a", 0.7188, 0.0542, 0.1149], ["I", "1a", 0.8889, 0.8882, 0.6097], ["Br", "1a", 0.235, 0.5538, 0.609]], "relaxed_in": "r²SCAN+U+rVV10 (U = 2.5 eV on Fe)", "before_relaxation": {"source": "a calculated one from the Alexandria database", "space_group": "P1", "cell": {"a": 7.742, "b": 7.781, "c": 7.845, "alpha": 102.16, "beta": 102.52, "gamma": 119.56}, "sites": [["Fe", "1a", 0, 0, 0], ["Fe", "1a", 0.5003, 0.5005, 0.5003], ["I", "1a", 0.0536, 0.7431, 0.1046], ["I", "1a", 0.3782, 0.3766, 0.1254], ["I", "1a", 0.555, 0.2433, 0.603], ["I", "1a", 0.7382, 0.0487, 0.0998], ["I", "1a", 0.8783, 0.8746, 0.6245], ["Br", "1a", 0.2586, 0.5452, 0.5932]]}}, "notes_on_the_results": {"notes": ["Through its 4 I, Fe1 shares corners with 2 Fe (Fe–I–Fe 101°). Through its 3 I and 1 Br, Fe2 shares corners with 2 Fe (Fe–I–Fe 101°).", "The strongest bonds, judged by their lengths, form chains, and the shortest contact between those is I–I at 4.11 Å.", "Occupations of the d shells' natural orbitals, out of 1 for each spin, with U = 2.5 eV on Fe: Fe1, majority 1.00 × 5 and minority 0.33, 0.32, 0.30, 0.16, 0.08; Fe2, majority 1.00 × 5 and minority 0.34, 0.29, 0.28, 0.16, 0.08."]}, "run_times": {"relaxation_and_ground_state": ["The learned potential PET-OMat, first guess at the structure, which DFT may not use (8 atoms): 9 s on 4 vCPUs (Intel Xeon).", "r²SCAN+U+rVV10 single point, 2 runs (8 atoms): 34 s (3×3×3 k-mesh, spin-polarised) and 48 s (48 k-points, light settings) on 4 vCPUs (Intel Xeon).", "r²SCAN+U+rVV10 single point, 24 runs (spin-polarised): from 4 s (8 atoms, 48 k-points, light settings) to 37 s (16 atoms, 32 k-points, light settings) on 16 vCPUs, summing to 8.6 min.", "r²SCAN+U+rVV10 relaxation, 6 runs (spin-polarised): from 30 s (8 atoms, 48 k-points, 6 steps) to 59 s (8 atoms, 5×5×5 k-mesh, 2 steps) on 16 vCPUs, summing to 4.7 min.", "r²SCAN+U+rVV10 single point with band energies, 4 runs (16 atoms, spin-polarised): from 22 s (12 k-points, bands at 11 k-points) to 2.3 min (72 k-points, bands at 66 k-points) on 16 vCPUs, summing to 4.8 min.", "r²SCAN+U+rVV10+SOC single point with band energies, 2 runs (16 atoms, 12 k-points): 28 s (with a search for the band edges over many further k-points) and 42 s (bands at 11 k-points) on 16 vCPUs.", "Together these used 5.2 vCPU-hours."]}}